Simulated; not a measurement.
{"formula": "Sc2Pd2Al", "space_group": "Immm", "property": "orbital make-up of the electronic states", "method": {"name": "r²SCAN, with Löwdin's projections of the states", "program": "our DFT code", "known_error": "In our tests on 61 crystals, our DFT code and VASP agreed within 0.05 eV on a centre and 1 point on a share nine times in ten, but another choice of orbitals often changes a share by 10 to 60% of itself, and typically moves a centre by 0.1 eV, or by 0.3 for an early metal's d and 0.7 for a metal's p."}, "notes": ["Our DFT code projects the states on free atoms' orbitals, made orthogonal by Löwdin's method, and our own script averages over energy, so counts and shares are approximate.", "A shell's centre is the mean energy of the middle 80% of its filled states, over all its element's atoms, and its marks are the means around their 10% and 90% points. Its count includes its share of the bonds, so a formally empty shell has one too.", "Energies are from the Fermi level, and states are counted down to −12 eV, or −17 for Sc 3d and Al 3p. A shell may have gaps between its marks, so its centre is a mean and needn't be a level. Weight in a distant band can pull a mark far out, and the centre too.", "Densities of states are of both spins, and are converged to about 5%, except beside narrow peaks and in dips. Those at the Fermi level are averaged over about 0.1 eV, so beside a steep edge they take in its tail.", "The rest of the states lies in shells that aren't named, such as most elements' outer s, or in no orbital, as between the atoms. Most metals' empty p shells aren't projected on, so their neighbours' counts and shares take in part of that weight.", "The d shell of Sc is wide enough to take in part of the neighbours' states, so its weight in the filled states and at the Fermi level can be too high."], "structure": {"cell": {"a": 4.269, "b": 5.482, "c": 7.798}, "sites": [["Sc", "4i", 0, 0, 0.2993], ["Pd", "4g", 0, 0.261, 0], ["Al", "2b", 0, 0.5, 0.5]], "relaxed_in": "r²SCAN", "starting_structure": "a calculated one from the Alexandria database"}, "values": {"filled_shells": {"Sc 3d": {"electrons_per_atom": 1.7, "centre_eV": -2.17, "lower_mark_eV": -4.9, "upper_mark_eV": -0.2}, "Pd 4d": {"electrons_per_atom": 9.3, "centre_eV": -3.94, "lower_mark_eV": -5.1, "upper_mark_eV": -2.6}, "Al 3p": {"electrons_per_atom": 2.6, "centre_eV": -2.68, "lower_mark_eV": -5.2, "upper_mark_eV": -0.3}}, "states_at_the_fermi_level_per_eV_per_atom": 0.61, "mean_states_per_eV_per_atom_in_ranges_from_the_fermi_level": {"−1.5 to 0 eV": 0.5, "−0.3 to 0 eV": 0.6, "0 to 0.3 eV": 0.71, "0 to 1.5 eV": 0.97}, "shares_at_the_fermi_level_percent": {"Sc 3d": 53, "Al 3p": 23, "Pd 4d": 12, "the rest": 13}, "states_at_the_fermi_level_per_eV_per_atom_of_its_element": {"Sc 3d": 0.8, "Pd 4d": 0.19, "Al 3p": 0.69}}, "ground_state": {"method": "r²SCAN", "program": "our DFT code", "energy_above_hull_meV_per_atom": 47, "magnetic_order": "none"}, "notes_on_the_results": {"notes": ["Within 1.5 eV of the Fermi level the density of states, per eV and atom and averaged over about 0.1 eV, is highest (1.42) at +1.20 eV. Within 1.5 eV of the Fermi level it is lowest (0.40) at −1.00 eV."]}, "run_times": {"this_property": ["Our DFT code, r²SCAN single point with density of states (5 atoms, 11×11×11 k-mesh, 20×20×20 k-mesh for the density of states): 18 s on 16 vCPUs (AMD EPYC)."]}}